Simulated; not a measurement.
{"formula": "LaLuO3", "space_group": "Pnma", "property": "surface energy and band edges", "of": {"face": "(0 1 0)", "termination": "half a plane of LaO, with O at 1.56 Å beneath it as cut"}, "method": {"name": "r²SCAN on a slab, with HSE06 for the band edges that are marked so", "program": "dft", "known_error": "In our tests on ten faces, ionisation energies were on average 0.4 eV off in HSE06 and 0.8 in r²SCAN, and up to 1.1 and 1.7 too low (MgO), and seven faces' affinities 0.3 and 0.4 eV off on average, and up to 0.9 and 1.2; the surface energy is untested."}, "notes": ["The band edges are the crystal's own, and leave out the face's states in the gap.", "The cut leaves half of one plane on each side, and a face that ends in a whole plane can have very different values.", "The cut breaks 22.9 La–O (2.39 to 3.03 Å) and 5.7 Lu–O (2.23 Å) bonds per nm², for the two new faces together.", "The slab is bare and stoichiometric. A learned potential (PET-OMat) chose its cut and starting positions, from which r²SCAN relaxed it, with its middle held. A reconstruction may have been missed.", "The remaining notes are on the crystal's structure and ground state.", "The gap in r²SCAN is typically 20 to 30% too narrow, by our tests."], "caution": "Some of these results are doubtful; see the notes after them.", "values": {"surface_energy_J_per_m2": 1.73, "ionisation_energy_eV": 3.96, "electron_affinity_eV": -0.69, "ionisation_energy_hse06_eV": 4.81, "electron_affinity_hse06_eV": -1.55, "gap_at_face_eV": 3.11, "empty_surface_states_below_conduction_bottom_eV": 1.54, "tensile_surface_stress_averaged_over_directions_N_per_m": 0.3, "outer_atoms_move_out_from_slab_middle_A": {"La": -0.12, "O": -0.05}}, "structure": {"cell": {"a": 6.007, "b": 8.373, "c": 5.819}, "sites": [["La", "4c", 0.049, 0.25, 0.4856], ["Lu", "4a", 0, 0, 0], ["O", "4c", 0.4496, 0.25, 0.6199], ["O", "8d", 0.1964, 0.5637, 0.6947]], "relaxed_in": "r²SCAN", "starting_structure": "a calculated one from the Materials Project", "slab": {"atoms": 60, "thickness_A": 25.1, "surface_cell": {"a": 5.82, "b": 6.01, "gamma": 90.0}}}, "ground_state": {"method": "r²SCAN", "program": "dft", "energy_above_hull_meV_per_atom": 0, "magnetic_order": "none"}, "notes_on_the_results": {"notes": ["The lowest of the face's empty states lies only 0.85 eV under the vacuum level, and so may reach well outside the face.", "Another cut of this face, which the learned potential puts about as low or lower, wasn't calculated to the end or failed a check."]}, "run_times": {"this_property": ["The learned potential PET-OMat, first guess at the structure, which DFT may not use (20 atoms): 8 s on 4 vCPUs (AMD EPYC).", "The learned potential PET-OMat, screening and relaxations of candidate slabs, 4 runs (at most 128 atoms): from 69 s (1 face) to 7.0 min (14 faces) on 16 vCPUs, summing to 11 min.", "r²SCAN relaxation in a fixed cell, 6 runs (cell with vacuum): from 45 s (40 atoms, 6 k-points, 3 steps) to 6.8 min (60 atoms, 6 k-points, 6 steps) on 16 vCPUs (AMD EPYC), summing to 21 min.", "r²SCAN single point, 8 runs: from 17 s (20 atoms, 60 k-points) to 2.2 min (40 atoms, 12 k-points, cell with vacuum) on 4 vCPUs (AMD EPYC), summing to 8.9 min.", "r²SCAN single point, 7 runs: from 35 s (20 atoms, 720 k-points) to 9.4 min (60 atoms, 90 k-points, cell with vacuum) on 16 vCPUs (AMD EPYC), summing to 19 min.", "r²SCAN single point with band energies, 3 runs (60 atoms, cell with vacuum): from 3.5 min (16 k-points, bands at 22 k-points) to 5.4 min (12 k-points, bands at 22 k-points) on 16 vCPUs (AMD EPYC), summing to 13 min.", "r²SCAN single point with band energies, 2 runs (20 atoms, 24 k-points, bands at 1 k-point): 24 s each on 4 vCPUs (AMD EPYC).", "HSE06 single point with band energies (20 atoms, 24 k-points, bands at 1 k-point): 78 s on 16 vCPUs (AMD EPYC).", "HSE06 single point, 3 runs (40 atoms, cell with vacuum): from 9.2 min to 15 min (both of those: 6 k-points) on 16 vCPUs (AMD EPYC), summing to 34 min.", "Together these used 27 vCPU-hours.", "These runs were for 4 cuts of its faces together."]}}